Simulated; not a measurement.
{"formula": "CsCu2Br3", "space_group": "Cmcm", "property": "surface energy and band edges", "of": {"face": "(1 1 0)", "termination": "Cu2Br, with Br at 0.22 Å beneath it as cut"}, "method": {"name": "r²SCAN+rVV10 on a slab", "program": "dft"}, "notes": ["The slab is bare and stoichiometric. A learned potential (PET-OMat) chose its cut and starting positions, from which r²SCAN+rVV10 relaxed it.", "The remaining notes are on the crystal's structure and ground state.", "r²SCAN binds monovalent Cu in halides too weakly against divalent Cu and the metal, by 0.3 to 0.5 eV for each Cu atom in our tests against measurement. So it makes the real CuCl, CuBr and CuI unstable, and halides with less Cu too stable.", "r²SCAN+rVV10 puts Cu's and Ag's filled d levels too high, so such a compound's gap is typically 1 to 2 eV too narrow, and can close."], "caution": "Some of these results are doubtful; see the notes after them.", "values": {"surface_energy_J_per_m2": null, "ionisation_energy_eV": null, "electron_affinity_eV": null}, "structure": {"cell": {"a": 9.556, "b": 12.222, "c": 5.733}, "sites": [["Cs", "4c", 0, 0.1679, 0.25], ["Cu", "8e", 0.365, 0, 0], ["Br", "4c", 0, 0.6316, 0.25], ["Br", "8g", 0.2201, 0.8839, 0.25]], "relaxed_in": "r²SCAN+rVV10", "starting_structure": "a measured one from the Crystallography Open Database", "slab": {"atoms": 24, "thickness_A": 15.1, "surface_cell": {"a": 5.73, "b": 7.76, "gamma": 90.0}}}, "ground_state": {"method": "r²SCAN+rVV10", "program": "dft", "energy_above_hull_meV_per_atom": 1, "magnetic_order": "none"}, "notes_on_the_results": {"notes": ["More than 3.5 Å below the face, neighbouring atoms move 0.5 Å against each other as the slab relaxes, so it may no longer be a piece of this crystal. So its figures are unreliable, and none is given as a value.", "The cut breaks 9.0 Cu–Br (2.51 Å) and 4.5 Cs–Br (3.76 Å) bonds per nm², besides 4.5 Cu–Cu (2.58 Å) contacts, for the two new faces together.", "The remaining notes are on the crystal's structure and ground state.", "Its volume ends 5% smaller than in the measured structure from which it began, which is beyond the usual error."], "on_the_method": {"known_error": "None applies, since it gives no value."}}, "run_times": {"this_property": ["The learned potential PET-OMat, first guess at the structure, which DFT may not use (12 atoms): 8 s on 4 vCPUs (AMD EPYC).", "The learned potential PET-OMat, screening and relaxations of candidate slabs, 3 runs (at most 128 atoms): from 70 s (1 face) to 10 min (12 faces) on 16 vCPUs (AMD EPYC), summing to 13 min.", "r²SCAN+rVV10 relaxation in a fixed cell, 9 runs (cell with vacuum): from 14 s (24 atoms, 6 k-points, 5 steps) to 1.8 min (72 atoms, 4 k-points, 7 steps) on 16 vCPUs (AMD EPYC), summing to 5.0 min.", "r²SCAN+rVV10 single point, 8 runs (cell with vacuum): from 10 s (24 atoms, 12 k-points) to 59 s (72 atoms, 6 k-points) on 16 vCPUs (AMD EPYC), summing to 3.4 min.", "r²SCAN+rVV10 single point, 8 runs: from 10 s (12 atoms, 48 k-points) to 37 s (24 atoms, 12 k-points, cell with vacuum) on 4 vCPUs (AMD EPYC), summing to 3.4 min.", "r²SCAN+rVV10 single point with band energies, 4 runs (cell with vacuum): from 33 s (36 atoms, 12 k-points, bands at 18 k-points) to 2.2 min (72 atoms, 6 k-points, bands at 14 k-points) on 16 vCPUs (AMD EPYC), summing to 4.6 min.", "r²SCAN+rVV10 single point with band energies (12 atoms, 36 k-points, bands at 1 k-point): 8 s on 4 vCPUs (AMD EPYC).", "HSE06 single point, 5 runs: from 17 s (12 atoms, 36 k-points) to 2.9 min (48 atoms, 4 k-points, cell with vacuum) on 16 vCPUs (AMD EPYC), summing to 5.4 min.", "Together these used 8.6 vCPU-hours.", "These runs were for 5 cuts of its faces together."]}}